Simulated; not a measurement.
{"formula": "Na3Sc2InO6", "space_group": "C2/m", "property": "effective masses", "method": {"name": "r²SCAN without spin–orbit coupling or phonons, as the bare bands' conductivity masses, averaged over each edge's carriers at 300 K", "program": "The DFT code and BoltzTraP2 26.3.1", "known_error": "We have no test on bands as narrow as its holes', whose masses depend strongly on the functional, and whose real carriers often hop as small polarons, while in our tests the electrons' masses of 12 semiconductors were 8% off HSE06's."}, "notes": ["A carrier's mass is the harmonic mean over directions.", "The distance to the next band is the least at one k-point, among the states within 0.1 eV of the edge.", "Coordinates of k are in the reciprocal axes of the conventional cell.", "The remaining notes are on the crystal's structure and ground state.", "The gap in r²SCAN is typically 20 to 30% too narrow, by our tests."], "structure": {"cell": {"a": 5.511, "b": 9.544, "c": 5.73, "beta": 108.71}, "sites": [["Na", "2a", 0, 0, 0], ["Na", "4g", 0, 0.3337, 0], ["Sc", "4h", 0, 0.1667, 0.5], ["In", "2d", 0, 0.5, 0.5], ["O", "4i", 0.2276, 0, 0.7093], ["O", "8j", 0.2406, 0.329, 0.7084]], "relaxed_in": "r²SCAN", "starting_structure": "a calculated one from the Alexandria database"}, "values": {"electron_mass_mₑ": 0.5, "electron_masses_by_direction_mₑ": {"along b": 0.46, "along a": 0.46, "normal to the ab plane": 0.61}, "electron_density_of_states_mass_mₑ": 0.49, "effective_density_of_conduction_states_at_300_K_per_cm3": 8.6e+18, "conduction_bottom_at": "Γ", "distance_to_the_next_conduction_band_eV": 1.28, "hole_mass_mₑ": 3.8, "hole_masses_by_direction_mₑ": {"at 7° from the normal to the bc plane": 2.7, "along b": 3.2, "at 7° from c": 8.4}, "hole_density_of_states_mass_mₑ": 4.6, "effective_density_of_valence_states_at_300_K_per_cm3": 2.4e+20, "valence_top_at": "zone-boundary point k = (0, 1, 0)", "distance_to_the_next_valence_band_eV": 0.02}, "ground_state": {"method": "r²SCAN", "program": "dft", "energy_above_hull_meV_per_atom": 20, "magnetic_order": "none"}, "run_times": {"this_property": ["r²SCAN single point with band energies, 5 runs (12 atoms, 4×4×4 k-mesh): from 5 s (bands at 320 k-points) to 23 s (bands at 204 k-points) on 16 vCPUs, summing to 56 s.", "BoltzTraP2, band interpolation and Boltzmann transport (12 atoms, 6 bands, 591 irreducible k-points): 10 s on 4 vCPUs (AMD EPYC).", "Together these used 16 vCPU-minutes."]}}